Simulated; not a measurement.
{"formula": "Cs3LiBr4", "space_group": "Pnma", "property": "Bader charges", "method": {"name": "r²SCAN+rVV10, with Bader's analysis of the density", "program": "our DFT code", "known_error": "In our tests on over 100 crystals, our DFT code's and VASP's mean charges of an element differed by 0.01 e in the median, and by about 0.3 e at most, in perchlorates, where our DFT code's match a calculation with all the electrons."}, "notes": ["A Bader charge is not an oxidation state: in a salt it's usually smaller, and in an alloy it also counts how the atoms share the space.", "Our own script averages the atoms' charges, and gives any maximum of the density on a bond between two like atoms of a non-metal or metalloid to those atoms.", "The remaining notes are on the crystal's structure and ground state.", "The gap of a halide in r²SCAN+rVV10 is typically 25 to 35% too narrow, by our tests."], "structure": {"cell": {"a": 9.944, "b": 11.864, "c": 10.234}, "sites": [["Cs", "4c", 0.1196, 0.25, 0.0864], ["Cs", "8d", 0.0267, 0.543, 0.2993], ["Li", "4c", 0.2163, 0.25, 0.5172], ["Br", "4c", 0.2158, 0.25, 0.7621], ["Br", "4c", 0.4815, 0.25, 0.0808], ["Br", "8d", 0.1813, 0.5633, 0.966]], "relaxed_in": "r²SCAN+rVV10", "starting_structure": "a calculated one from the Alexandria database"}, "values": {"mean_charges_e": {"Cs": 0.84, "Li": 0.89, "Br": -0.85}, "mean_basin_volumes_Å3": {"Cs": 39.2, "Li": 3.7, "Br": 44.5}}, "ground_state": {"method": "r²SCAN+rVV10", "program": "our DFT code", "energy_above_hull_meV_per_atom": 23, "magnetic_order": "none"}, "run_times": {"this_property": ["Our DFT code, r²SCAN+rVV10 single point with Bader charges (32 atoms, 36 k-points): 31 s on 16 vCPUs (Intel Xeon)."]}}